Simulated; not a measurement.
{"formula": "Pb5AuCl12", "space_group": "C2/m", "property": "orbital make-up of the electronic states", "method": {"name": "r²SCAN+rVV10, with Löwdin's projections of the states", "program": "our DFT code", "known_error": "In our tests on 61 crystals, our DFT code and VASP agreed within 0.05 eV on a centre and 1 point on a share nine times in ten, but another choice of orbitals often changes a share by 10 to 60% of itself, and typically moves a centre by 0.1 eV, or by 0.3 for an early metal's d and 0.7 for a metal's p."}, "notes": ["Our DFT code projects the states on free atoms' orbitals, made orthogonal by Löwdin's method, and our own script averages over energy, so counts and shares are approximate.", "A shell's centre is the mean energy of the middle 80% of its filled states, over all its element's atoms, and its marks are the means around their 10% and 90% points. Its count includes its share of the bonds, so a formally empty shell has one too.", "Energies are from the valence-band top, and states are counted down to −12 eV, or −17 for Pb 6s, Pb 6p and Cl 3p. A shell may have gaps between its marks, so its centre is a mean and needn't be a level. Weight in a distant band can pull a mark far out, and the centre too.", "The shares of the highest filled and the lowest empty state are means over any states that are degenerate with them. Those within 0.3 eV can differ, since a flatter band nearby can outweigh that state.", "The rest of the states lies in shells that aren't named, such as most elements' outer s, or in no orbital, as between the atoms. Most metals' empty p shells aren't projected on, so their neighbours' counts and shares take in part of that weight.", "These states are calculated without spin–orbit coupling, which would split Au 5d and Pb 6p.", "The remaining notes are on the crystal's structure and ground state.", "Without a U, the gap in r²SCAN+rVV10 of a compound with moments on an open d shell can be several times too narrow.", "r²SCAN+rVV10 can choose the wrong magnetic order, or give one to a crystal that really has none."], "caution": "The crystal's structure or ground state is in some doubt; see the notes after the results.", "structure": {"cell": {"a": 7.684, "b": 12.871, "c": 11.23, "beta": 106.75}, "sites": [["Pb", "2a", 0, 0, 0], ["Pb", "4g", 0, 0.3349, 0], ["Pb", "4h", 0, 0.1582, 0.5], ["Au", "2d", 0, 0.5, 0.5], ["Cl", "4i", 0.1869, 0, 0.6465], ["Cl", "4i", 0.3816, 0, 0.1328], ["Cl", "8j", 0.1112, 0.171, 0.8634], ["Cl", "8j", 0.2042, 0.3635, 0.6137]], "relaxed_in": "r²SCAN+rVV10", "starting_structure": "a calculated one from the Alexandria database"}, "values": {"filled_shells": {"Pb 6s": {"electrons_per_atom": 2.0, "centre_eV": -6.89, "lower_mark_eV": -8.4, "upper_mark_eV": -1.3}, "Pb 6p": {"electrons_per_atom": 1.2, "centre_eV": null, "lower_mark_eV": null, "upper_mark_eV": -2.5}, "Au 5d": {"electrons_per_atom": 9.3, "centre_eV": -3.28, "lower_mark_eV": -5.2, "upper_mark_eV": -1.3}, "Cl 3p": {"electrons_per_atom": 5.4, "centre_eV": -2.79, "lower_mark_eV": -4.6, "upper_mark_eV": -1.4}}, "shares_within_0.3_eV_of_the_valence_band_top_percent": {"Cl 3p": 60, "Au 5d": 33, "Pb 6p": 2, "Pb 6s": 1, "the rest": 3}, "shares_within_0.3_eV_of_the_conduction_band_bottom_percent": {"Cl 3p": 50, "Au 5d": 41, "Pb 6p": 4, "the rest": 4}, "shares_of_the_highest_filled_state_percent": {"Cl 3p": 61, "Au 5d": 34, "Pb 6p": 2, "Pb 6s": 1, "the rest": 3}, "shares_of_the_lowest_empty_state_percent": {"Cl 3p": 49, "Au 5d": 41, "Pb 6p": 5, "the rest": 4}}, "ground_state": {"method": "r²SCAN+rVV10", "program": "our DFT code", "energy_above_hull_meV_per_atom": 101, "magnetic_order": "antiferromagnetic", "kind_of_order_is_decided_in_this_method": false}, "notes_on_the_results": {"notes": ["Part of Pb 6p lies far down, among the s bands, which pull its lower mark down to −15.2 eV, and can pull its centre too, which comes out at −5.17 eV, so neither is given as a value.", "The remaining notes are on the crystal's structure and ground state.", "The crystal's relaxation moved far from the starting structure.", "The magnetic order is undecided, since the lowest states are too close to rank with confidence. The spins lie 7.5 Å or more apart and hardly couple, so they would be paramagnetic at all but the lowest temperatures.", "The gap depends on the order: in r²SCAN+rVV10 and on the same k-points, another state, with a net moment of 1.0 μB per formula unit, has a gap that is 0.09 eV narrower.", "The ground state's band edges weren't searched for again with spin–orbit coupling, so its gap with that may be too wide."]}, "run_times": {"this_property": ["Our DFT code, r²SCAN+rVV10 single point with density of states (36 atoms, 36 k-points, 240-point k-mesh for the density of states, spin-polarised): 5.8 min on 16 vCPUs (Intel Xeon)."]}}